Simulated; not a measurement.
{"formula": "Li8ThO6", "space_group": "R-3", "property": "effective masses", "method": {"name": "r²SCAN without spin–orbit coupling or phonons, as the bare bands' conductivity masses, averaged over each edge's carriers at 300 K", "program": "The DFT code and BoltzTraP2 26.3.1"}, "notes": ["A carrier's mass is the harmonic mean over directions.", "The distance to the next band is the least at one k-point, among the states within 0.1 eV of the edge.", "In reality an actinide's 5f bands are much changed by spin–orbit coupling and by correlation, which are left out, so the figures for any edge that is made of them are only a rough guide.", "Coordinates of k are in the reciprocal axes of the conventional cell.", "The remaining notes are on the crystal's structure and ground state.", "The gap in r²SCAN is typically 20 to 30% too narrow, by our tests.", "With spin–orbit coupling a gap in r²SCAN is usually too narrow, so it needn't be nearer the real one than the gap without."], "caution": "Some of these results are doubtful; see the notes after them.", "values": {"electron_mass_mₑ": 0.71, "electron_masses_by_direction_mₑ": {"in the ab plane": 0.71, "along c": 0.72}, "electron_density_of_states_mass_mₑ": 0.7, "effective_density_of_conduction_states_at_300_K_per_cm3": 1.5e+19, "conduction_bottom_at": "Γ", "distance_to_the_next_conduction_band_eV": 0.95, "hole_mass_mₑ": 3.1, "hole_masses_by_direction_mₑ": {"in the ab plane": 3.2, "along c": 2.9}, "hole_density_of_states_mass_mₑ": 7.6, "effective_density_of_valence_states_at_300_K_per_cm3": 5.2e+20, "valence_top_at": "zone-boundary point k = (0.5, 0, 0.5)", "distance_to_the_next_valence_band_eV": 0.13}, "structure": {"cell": {"a": 5.653, "c": 16.527}, "sites": [["Li", "6c", 0, 0, 0.3717], ["Li", "18f", 0.0206, 0.3044, 0.2074], ["Th", "3a", 0, 0, 0], ["O", "18f", 0.0032, 0.3592, 0.7551]], "relaxed_in": "r²SCAN", "starting_structure": "a calculated one from the Alexandria database"}, "ground_state": {"method": "r²SCAN", "program": "dft", "energy_above_hull_meV_per_atom": 59, "magnetic_order": "none"}, "notes_on_the_results": {"on_the_method": {"known_error": "We have no test on bands as narrow as its holes', whose masses depend strongly on the functional, and whose real carriers often hop as small polarons."}}, "run_times": {"this_property": ["r²SCAN single point with band energies (15 atoms, 4×4×4 k-mesh, bands at 74 k-points): 12 s on 4 vCPUs (Intel Xeon).", "r²SCAN single point with band energies, 4 runs (15 atoms, 4×4×4 k-mesh): from 7 s (bands at 264 k-points) to 13 s (bands at 320 k-points) on 16 vCPUs (Intel Xeon), summing to 39 s.", "BoltzTraP2, band interpolation and Boltzmann transport (15 atoms, 6 bands, 595 irreducible k-points): 8 s on 4 vCPUs (AMD EPYC).", "Together these used 12 vCPU-minutes."]}}